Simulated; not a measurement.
{"fragment": "HCO", "formula": "CHO", "covered_by": "PhEt*, 2 in the cell, or 1.2 a nm²", "abbreviations": {"PhEt": "ethylbenzene, C8H10"}, "face": "Mo(321)", "about": "Part of a network of reactions for the thermal atomic layer deposition of Mo on itself. The slab was cut from the crystal at rev-vdW-DF2's lattice (a = 3.149 Å), and is 8.2 Å thick, with its lowest 45% of atoms held. It has narrow (110) terraces, between close-packed steps. In rev-vdW-DF2's tests of this slab with Cl, CO and an adatom, a finer k-mesh than the energies' moved an energy of adsorption by up to 0.02 eV (0.9%), a wider cell (where the site was the same) by 0.010 eV (0.5%), and more held layers by 0.007 eV (0.4%), where the percentages are of those energies' mean size.", "method": "Plane-wave PAW DFT in our DFT code. rev-vdW-DF2 made the structures and vibrations, from starts that learned potentials proposed, and r²SCAN+rVV10, optB88-vdW and RPBE are single points on those structures. optB88-vdW is close kin to rev-vdW-DF2, so their agreement shows little. RPBE has no dispersion, so it binds large fragments too weakly, to the slab and to each other. A star marks what is adsorbed. Energies are electronic, with no zero-point energy unless they say so. PET-MAD ran with D3 dispersion. The slab is Mo99, with its lowest 45 atoms held, in a cell of 1.67 nm² by 27.5 Å, with a dipole correction. Its k-mesh is 2×2 shifted for structures and 2×2 shifted for energies, which are extrapolated from a Gaussian smearing of 0.2 eV. Each energy had a search for lower electronic states. rev-vdW-DF2's also tested for a magnet, and the other methods have spin only where it found one. In a bond or a structure the slab's atoms are marked (s) and the layer's (l), and z is from the slab's highest atom under the layer alone. Atoms count as bonded within 1.22 times the sum of their covalent radii plus 0.1 Å, and hollows of different stacking aren't told apart. Wavenumbers are with the slab held still, so by the reduced mass the stretch of a bond to one of its atoms is too low, by up to about half where that atom is much the lighter. The layer is held still too, so the stretch of a heavy atom's bond to one of its light atoms can be several times too low. The layer's copies are spectators, and whatever the equation names is added to them. Every structure has that same count, which stay whole on the slab but are arranged anew, and its energy is taken against the layer alone, as its own search arranged it, which needn't be the lowest way. What is added can squeeze the spectators into the rest of a small cell, which can cost more than on a wide face at this coverage. Only a metal atom that is added, bare or in a complex, may bond to spectators, and not if one of its ligands is their like. Any other bond to one counts as another species, and so as another step. Whether such a layer would form, or last at a process's temperature, isn't tested here.", "the_layer_alone_in_rev-vdW-DF2": {"copies_by_their_bonds": {"C to 1 Mo (×2); C to 2 Mo (×4)": 1, "C to 1 Mo (×3); C to 2 Mo (×4); H to 1 Mo": 1}}, "known_errors": ["Against 9 binding energies of H, O and small molecules on Ru, Rh and Ir, derived from measurements, the mean absolute error was 0.33 eV (29% of the mean size) in rev-vdW-DF2, 0.49 (43%) in r²SCAN+rVV10, 0.33 (29%) in optB88-vdW and 0.29 (25%) in RPBE. In rev-vdW-DF2, all of them were too strong. RPBE's error is mostly that of NH₃ and two alkanes, which it binds too weakly or not at all. In rev-vdW-DF2, 7 differences between them of over 0.2 eV (0.61 on average) were 25% off, and 100% had the right sign. So rev-vdW-DF2 missed our pass mark (0.2 eV and 25%, with differences under 50% off and 85% right in sign). Trends between faces are barely tested. No measured case had a halogen, a precursor or a large ligand, or was on Mo or a compound.", "That check is of clean faces. Among spectators only two values were checked, water's binding among O on Ru and CO's barrier to burning among O on Rh (with 0.44 of a layer, against the measured 0.5), and the mean absolute error was 0.18 eV (20% of the mean size) in rev-vdW-DF2, 0.33 (37%) in r²SCAN+rVV10, 0.18 (21%) in optB88-vdW and 0.27 (30%) in RPBE. These are too few for a pass.", "A lower arrangement may exist. A fragment that is no step's reactant has seldom had such a start.", "Of 161 random states and tops on covered faces, a search twice as long from another seed found one lower by over 0.1 eV for 29 (18%), by 1.12 eV at most, and only a higher one for 25. It found one for 1 of the 2 that had none.", "In 14 random cases with no spin in the narrower cells, VASP's r²SCAN+rVV10 gave the saddles' heights over their two ends within 0.008 eV of this program's on average (1.0% of their mean size), and 0.04 eV at worst."], "search": "The learned potential PET-MAD relaxed 65 starts, and then 32 changes to the lowest. Some were set aside, as it bonded to a spectator (4 starts); it broke up (3 starts). Another learned potential relaxed the lowest again. DFT relaxed 4 of the proposed structures.", "reaction": "CH4(g) + H2O(g) → HCO* + 2.5 H2(g)", "its_energy_eV": {"covered": {"rev-vdW-DF2": 0.2, "r²SCAN+rVV10": 0.24, "optB88-vdW": 0.15, "RPBE": 0.89, "range": "0.74 eV, 200% of their mean size (0.09 eV without RPBE)", "signs": "agree"}, "clean": {"rev-vdW-DF2": 0.19, "r²SCAN+rVV10": 0.21, "optB88-vdW": 0.16, "RPBE": 0.89}}, "rise_from_the_clean_face_eV": {"rev-vdW-DF2": 0.01, "r²SCAN+rVV10": 0.03, "optB88-vdW": -0.01, "RPBE": 0.0, "range": "0.04 eV, of values near zero (0.04 eV without RPBE)", "signs": "too near zero to tell"}, "in_rev-vdW-DF2": {"bonded": "C to 3 Mo; O to 2 Mo", "bonded_on_the_clean_face": "C to 3 Mo; O to 2 Mo", "bonds_to_the_slab_Å": {"C1–Mo(s)": [2.13, 2.32, 2.49], "O3–Mo(s)": [2.08, 2.13]}, "own_bonds_Å": {"C1–H2": 1.1, "C1–O3": 1.44}, "bader_charge_e": -1.2, "bader_charges_e": {"C1": -0.2, "H2": 0.04, "O3": -1.05}, "work_function_eV": {"the_layer_alone": 3.6, "with_it": 3.75}, "wavenumbers_cm-1": "142 282 329 418 473 614 805 1156 2930", "to_the_nearest_spectators_Å": ["O3–H(l) 3.00", "H2–H(l) 4.46"], "structure_Å": "C1 0.00 0.00 0.95; H2 0.63 -0.33 1.80; O3 -1.00 0.93 1.42; Mo(s) 1.75 0.40 -0.79; Mo(s) -0.55 -1.07 -0.81; Mo(s) -0.09 2.09 -0.05; Mo(s) -2.54 0.64 -0.01; H(l) -3.26 2.86 1.85; H(l) 5.01 -0.38 2.61"}, "notes": ["Some of the clean face's values are from a cell of another width."], "run_times": ["a search for a fragment's layers with the learned potential PET-MAD (225 atoms): 5,498 s on 16 vCPUs (AMD EPYC).", "anneals by molecular dynamics, and relaxations with a learned potential, and not DFT (135 atoms): 91 s on one shared H100.", "relaxations with a learned potential, and not DFT, 2 runs (135 to 138 atoms): 1 to 3 s each on one shared H100.", "rev-vdW-DF2 relaxation of a slab in our DFT code, 9 runs (135 to 138 atoms): 304 to 1,325 s each on 16 vCPUs (AMD EPYC, Intel Xeon).", "rev-vdW-DF2 single point on a slab in our DFT code, with a search for lower electronic states, 3 runs (135 to 138 atoms): 79 to 997 s each on 16 vCPUs (AMD EPYC, Intel Xeon).", "a search for a fragment's poses with the learned potential PET-MAD (102 atoms): 232 s on 16 vCPUs (AMD EPYC).", "a search for a fragment's poses among spectators with the learned potential PET-MAD (138 atoms): 577 s on 16 vCPUs (AMD EPYC).", "r²SCAN+rVV10 single point on a slab in our DFT code, with a search for lower electronic states, 2 runs (135 to 138 atoms): 502 to 607 s each on 16 vCPUs (AMD EPYC, Intel Xeon).", "optB88-vdW single point on a slab in our DFT code, with a search for lower electronic states, 2 runs (135 to 138 atoms): 86 to 124 s each on 16 vCPUs (AMD EPYC, Intel Xeon).", "RPBE single point on a slab in our DFT code, with a search for lower electronic states, 2 runs (135 to 138 atoms): 60 to 94 s each on 16 vCPUs (AMD EPYC, Intel Xeon).", "rev-vdW-DF2 force constants of an adsorbate by finite differences in our DFT code (138 atoms): 675 s on 16 vCPUs (AMD EPYC)."]}